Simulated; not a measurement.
{"material": "amorphous SiO₂/largely crystalline HfO₂ with an oxide layer of C, at 10.9×10¹⁴ cations/cm²", "family": "thinner and thicker dipole layers between amorphous silica and largely crystalline hafnia", "design": {"dopant": "C", "codopant": null, "share": 50, "cations": 12}, "added_cations_1e14_per_cm2": {"C": 10.88}, "method": "Learned potentials made this structure. NEP89 quenched the two films, and PET-MAD relaxed them, and then, with every mass set to 25 u, melted the middle of the stack at 5000 K, held it at 3200 K for 4.5 ps, cooled it to 1400 K in 9 ps and then to 100 K, and relaxed it. r²SCAN at 500 eV (PAW, Γ point, dipole correction) then relaxed it for up to 12 steps, towards 0.12 eV/Å. Atoms tagged 0 stayed where the potentials put them, and those tagged 2 moved as one body. The undoped stacks' and crystalline oxides' values were calculated beforehand in the DFT code, with the same PAW files. A threshold shift is the vacuum step of a blank, which is the same stack with a layer of HfO₂, less this stack's. In trials with C alone, at eight cations a cell, no chain of bonds joined the silica to the hafnia in 12 of 16 cells. The shift of such a cell is that of two separate faces with the oxide between them, and not of a bonded gate stack. About half of the carbon was free CO₂. The blank's layer has as many cations as this one. What HSE06 adds to the blank is taken from a blank with eight. No cell was tested for whether bonds still join the silica to the hafnia.", "check_against_measurements": "At this dose the method failed its check. With La, Al and Y, mean shifts from the blank were 0.37 V off, where predicting no shift gives 0.29, though the three came out in the measured order. From the stack with no layer, which wasn't the check's zero, they were 0.20 V off. The measured values were interpolated or scaled from other doses, and the other elements and quantities are unchecked at this one. No measured shift was compared for C.", "limits": "There is no silicon channel, gate metal or fixed charge, and the layer was put at the interface by hand. The potentials have no explicit long-range electrostatics. PET-MAD's energies favour large dipoles more than r²SCAN's do, so it probably exaggerates differences between layers. The slab's free faces can set its gap. The melt's height is fixed by an assumed volume for each oxide, which the added thickness mostly repeats.", "note": "This is one small glass. Its step scatters from glass to glass by 0.6 to 1.2 V, depending on the layer, so only the mean of many is a prediction. A state's shares are as the DFT code divides it among the atoms, and another division would give other shares.", "zero_of_the_shifts": "The blank only adds HfO₂ to HfO₂, which should shift nothing, yet its vacuum step lies 0.41 ± 0.05 V from that of the stack with no layer, for an unknown cause. So the zero of these shifts is unsure by about that much, and those from the blank were mostly more negative than the measured ones.", "r2SCAN": {"vacuum_step_hafnia_less_silica_eV": 1.859, "slab_gap_eV": 2.177, "highest_filled_state_shares": {"O": 0.95, "Si": 0.0, "Hf": 0.05, "C": 0.0}, "lowest_empty_state_shares": {"O": 0.47, "Si": 0.07, "Hf": 0.0, "C": 0.46}, "threshold_shift_V": -3.311, "largest_force_left_eV_per_angstrom": 0.398, "dopants": {"C": {"effective_coordination_number": 2.06, "oxygen_bond_angstrom": 1.17, "share_of_its_oxygens_on_Si": 0.12, "share_of_its_oxygens_on_Hf": 0.08}}, "Si_O_Si_bridges": 46, "oxygens_on_one_Si": 4, "O_O_bonds": 0}, "structure_from_the_learned_potentials": {"cell_angstrom": [10.5, 10.5, 32.0], "elements": "O Si O Si O O Si Si O Si O Si O O O O Si O O O O Si Si O O O Si O O O O O Si O O O O Si O O O O Si O O Si Si Si O O O Si O O Si O O O O O O Si Si O O O O O Si Si Si Si O O O O O Hf O Hf O Hf O O O O Hf O O O Hf O O O Hf Hf O O O O O Hf O O O Hf O O O O O Hf Hf Hf Hf Hf Hf O O Hf O O O O Hf Hf O Hf O O Hf O Hf O O O O Hf Hf Hf O O O O O C C O C C O O O O O O O C C O O O O O C C O O O C C O O O C O O O O C", "tags": "110001111000001110101000011001101010100010010100000011001001111111111100121211121111221212211211111221221222122112122122212212122222111122121211111111111111111111111111111111111111", "positions_angstrom": [[9.644, 0.661, 17.807], [7.111, 2.425, 11.156], [5.775, 4.204, 5.443], [0.482, 7.724, 6.086], [7.397, 4.171, 7.453], [2.856, 3.83, 9.875], [6.876, 10.174, 11.384], [4.794, 8.103, 11.688], [6.679, 3.606, 12.121], [7.151, 4.893, 6.006], [1.87, 5.605, 8.322], [2.647, 4.184, 8.332], [4.549, 8.046, 6.344], [10.038, 4.964, 7.318], [6.936, 2.573, 9.551], [7.086, 5.28, 10.304], [6.448, 6.578, 9.644], [0.224, 9.252, 5.542], [7.687, 7.64, 9.55], [6.677, 8.81, 7.457], [6.289, 1.137, 11.702], [1.114, 0.074, 5.994], [10.056, 5.0, 5.686], [2.691, 8.866, 8.247], [0.391, 0.531, 7.363], [1.062, 4.716, 11.669], [2.552, 4.066, 11.45], [0.072, 7.45, 7.662], [1.223, 1.496, 5.213], [10.109, 5.798, 9.782], [0.385, 0.866, 12.091], [8.544, 4.627, 5.182], [2.531, 9.206, 9.823], [0.797, 4.043, 5.206], [2.43, 2.488, 11.891], [3.434, 2.932, 5.498], [6.712, 10.047, 9.77], [5.918, 7.465, 6.975], [4.088, 4.281, 7.596], [10.306, 6.548, 5.204], [4.095, 7.35, 12.913], [8.363, 1.619, 7.548], [0.286, 5.98, 8.342], [8.691, 2.249, 11.528], [2.669, 10.062, 6.048], [7.254, 5.101, 11.929], [9.507, 0.617, 8.17], [7.537, 9.067, 8.803], [5.611, 6.534, 8.268], [2.092, 7.518, 6.034], [8.942, 9.605, 8.275], [4.738, 3.371, 6.4], [8.509, 10.148, 11.642], [9.906, 0.998, 9.69], [7.131, 2.637, 7.937], [1.788, 3.089, 7.46], [8.885, 5.29, 12.117], [5.706, 2.26, 7.17], [6.842, 6.506, 6.038], [4.891, 6.968, 17.407], [3.789, 8.999, 10.782], [9.5, 0.899, 11.248], [4.606, 5.777, 13.304], [6.244, 5.939, 12.858], [6.618, 0.838, 14.808], [5.302, 7.041, 10.637], [6.012, 9.082, 12.183], [2.168, 0.276, 10.206], [1.89, 1.038, 11.592], [10.278, 5.66, 11.378], [1.808, 2.898, 5.822], [3.081, 8.616, 6.682], [0.271, 0.206, 21.166], [2.042, 8.99, 26.814], [9.053, 2.701, 22.908], [5.543, 8.988, 26.81], [5.54, 5.424, 23.134], [0.288, 6.833, 22.645], [9.037, 7.953, 22.969], [3.793, 2.591, 26.376], [2.043, 2.706, 22.941], [3.786, 1.576, 22.634], [5.558, 7.952, 22.907], [3.784, 3.012, 21.121], [3.796, 4.06, 24.985], [7.295, 4.059, 24.994], [5.527, 4.164, 21.542], [2.051, 6.547, 26.758], [2.035, 7.95, 22.919], [0.292, 4.063, 24.997], [7.292, 2.586, 26.38], [3.963, 2.336, 16.519], [5.547, 0.17, 23.107], [9.042, 6.546, 26.765], [3.795, 6.843, 22.643], [0.299, 1.583, 22.63], [3.777, 0.204, 21.176], [7.324, 8.262, 21.11], [2.042, 5.427, 23.137], [2.046, 3.739, 26.806], [7.297, 1.334, 24.794], [5.541, 9.416, 21.484], [3.801, 6.589, 24.8], [0.285, 1.337, 24.799], [0.316, 3.008, 21.106], [5.545, 5.178, 25.282], [0.29, 9.309, 25.0], [7.296, 6.587, 24.803], [0.257, 8.257, 21.136], [3.791, 9.308, 24.993], [9.041, 3.738, 26.814], [9.06, 4.166, 21.506], [2.048, 4.172, 21.542], [3.794, 7.84, 26.387], [2.038, 9.406, 21.495], [0.292, 7.842, 26.394], [9.043, 5.179, 25.29], [2.029, 0.17, 23.115], [5.544, 1.295, 26.746], [7.293, 7.839, 26.39], [3.792, 1.334, 24.794], [9.046, 0.181, 23.144], [7.295, 9.306, 24.996], [5.544, 6.544, 26.76], [9.046, 9.416, 21.566], [0.291, 2.591, 26.384], [8.573, 4.064, 18.916], [5.544, 10.422, 25.277], [0.295, 6.589, 24.808], [9.041, 8.99, 26.818], [2.041, 10.426, 25.283], [5.54, 3.737, 26.807], [7.297, 6.836, 22.637], [3.794, 8.256, 21.143], [6.897, 9.393, 17.27], [9.051, 5.418, 23.119], [2.041, 1.299, 26.751], [9.041, 10.426, 25.284], [7.289, 1.584, 22.638], [2.046, 5.179, 25.284], [3.786, 5.457, 21.185], [9.039, 1.296, 26.757], [7.272, 3.012, 21.145], [5.53, 2.701, 22.942], [7.126, 2.17, 16.636], [8.149, 5.196, 15.694], [6.184, 9.421, 18.169], [1.299, 8.187, 10.339], [1.727, 6.532, 15.049], [3.15, 2.286, 15.698], [8.127, 5.922, 16.6], [0.634, 2.399, 17.435], [7.285, 5.45, 21.183], [9.269, 7.896, 14.55], [4.354, 5.336, 14.764], [1.261, 5.584, 14.576], [2.069, 10.153, 16.962], [3.433, 10.358, 13.781], [7.418, 4.134, 18.785], [9.728, 10.163, 14.725], [2.354, 2.144, 14.862], [0.31, 5.453, 21.178], [3.74, 4.848, 12.173], [0.14, 7.166, 11.974], [4.135, 6.096, 17.533], [2.062, 9.688, 18.014], [5.448, 9.484, 19.074], [3.082, 0.284, 12.743], [6.27, 4.206, 18.676], [10.378, 1.542, 17.619], [0.975, 8.122, 11.652], [8.18, 4.438, 14.818], [2.118, 7.513, 15.536], [3.366, 5.254, 17.738], [9.502, 9.028, 14.628], [2.056, 9.224, 19.079], [1.387, 8.914, 12.466], [3.863, 9.95, 14.752], [7.322, 0.21, 21.169], [6.876, 1.513, 15.714]]}, "structure_after_r2SCAN": {"cell_angstrom": [10.5, 10.5, 32.0], "elements": "O Si O Si O O Si Si O Si O Si O O O O Si O O O O Si Si O O O Si O O O O O Si O O O O Si O O O O Si O O Si Si Si O O O Si O O Si O O O O O O Si Si O O O O O Si Si Si Si O O O O O Hf O Hf O Hf O O O O Hf O O O Hf O O O Hf Hf O O O O O Hf O O O Hf O O O O O Hf Hf Hf Hf Hf Hf O O Hf O O O O Hf Hf O Hf O O Hf O Hf O O O O Hf Hf Hf O O O O O C C O C C O O O O O O O C C O O O O O C C O O O C C O O O C O O O O C", "tags": "110001111000001110101000011001101010100010010100000011001001111111111100121211121111221212211211111221221222122112122122212212122222111122121211111111111111111111111111111111111111", "positions_angstrom": [[10.2, 1.354, 18.5], [7.092, 2.428, 11.152], [5.775, 4.204, 5.443], [0.482, 7.724, 6.086], [7.397, 4.171, 7.453], [2.847, 3.826, 9.871], [6.886, 10.179, 11.379], [4.792, 8.136, 11.685], [6.646, 3.612, 12.102], [7.151, 4.893, 6.006], [1.87, 5.605, 8.322], [2.647, 4.184, 8.332], [4.549, 8.046, 6.344], [10.038, 4.964, 7.318], [6.922, 2.574, 9.544], [7.047, 5.29, 10.304], [6.417, 6.595, 9.66], [0.224, 9.252, 5.542], [7.664, 7.649, 9.565], [6.677, 8.81, 7.457], [6.285, 1.133, 11.697], [1.114, 0.074, 5.994], [10.056, 5.0, 5.686], [2.691, 8.866, 8.247], [0.391, 0.531, 7.363], [1.007, 4.662, 11.646], [2.52, 4.061, 11.447], [0.072, 7.45, 7.662], [1.223, 1.496, 5.213], [10.094, 5.806, 9.778], [0.359, 0.893, 12.119], [8.544, 4.627, 5.182], [2.545, 9.217, 9.832], [0.797, 4.043, 5.206], [2.433, 2.485, 11.887], [3.434, 2.932, 5.498], [6.725, 10.064, 9.76], [5.918, 7.465, 6.975], [4.088, 4.281, 7.596], [10.306, 6.548, 5.204], [4.061, 7.391, 12.89], [8.363, 1.619, 7.548], [0.286, 5.98, 8.342], [8.673, 2.263, 11.514], [2.669, 10.062, 6.048], [7.214, 5.11, 11.933], [9.507, 0.617, 8.17], [7.537, 9.067, 8.803], [5.611, 6.534, 8.268], [2.092, 7.518, 6.034], [8.942, 9.605, 8.275], [4.738, 3.371, 6.4], [8.514, 10.161, 11.637], [9.901, 1.001, 9.689], [7.131, 2.637, 7.937], [1.788, 3.089, 7.46], [8.844, 5.315, 12.114], [5.706, 2.26, 7.17], [6.842, 6.506, 6.038], [4.566, 7.097, 17.452], [3.822, 9.078, 10.782], [9.494, 0.917, 11.25], [4.545, 5.814, 13.289], [6.187, 5.96, 12.82], [6.611, 0.779, 14.959], [5.242, 7.068, 10.609], [6.054, 9.057, 12.164], [2.127, 0.265, 10.239], [1.872, 1.035, 11.634], [10.25, 5.643, 11.378], [1.808, 2.898, 5.822], [3.081, 8.616, 6.682], [0.271, -0.112, 21.227], [2.022, 8.683, 26.861], [9.023, 2.402, 22.975], [5.522, 8.681, 26.857], [5.519, 5.123, 23.162], [0.272, 6.518, 22.693], [9.018, 7.652, 23.005], [3.773, 2.284, 26.423], [2.018, 2.403, 22.974], [3.766, 1.27, 22.683], [5.536, 7.65, 22.966], [3.762, 2.688, 21.154], [3.775, 3.753, 25.032], [7.274, 3.752, 25.041], [5.501, 3.85, 21.578], [2.031, 6.24, 26.805], [2.019, 7.642, 22.979], [0.272, 3.756, 25.044], [7.272, 2.279, 26.427], [4.958, 3.081, 16.361], [5.525, -0.125, 23.15], [9.022, 6.239, 26.812], [3.775, 6.521, 22.687], [0.272, 1.268, 22.693], [3.758, -0.107, 21.22], [7.295, 7.942, 21.144], [2.024, 5.118, 23.164], [2.026, 3.432, 26.853], [7.276, 1.027, 24.841], [5.517, 9.102, 21.565], [3.781, 6.282, 24.847], [0.265, 1.03, 24.846], [0.267, 2.677, 21.156], [5.525, 4.871, 25.329], [0.27, 9.002, 25.047], [7.275, 6.28, 24.85], [0.253, 7.933, 21.178], [3.771, 9.001, 25.04], [9.02, 3.431, 26.861], [9.034, 3.854, 21.588], [2.022, 3.856, 21.575], [3.774, 7.533, 26.434], [2.02, 9.092, 21.579], [0.272, 7.535, 26.44], [9.022, 4.872, 25.337], [2.018, -0.129, 23.166], [5.524, 0.988, 26.793], [7.272, 7.532, 26.437], [3.771, 1.027, 24.841], [9.026, -0.121, 23.176], [7.274, 8.999, 25.042], [5.524, 6.237, 26.806], [9.03, 9.1, 21.606], [0.271, 2.284, 26.431], [8.465, 4.031, 18.917], [5.523, 10.115, 25.324], [0.274, 6.282, 24.855], [9.02, 8.683, 26.865], [2.021, 10.119, 25.33], [5.52, 3.43, 26.854], [7.275, 6.53, 22.69], [3.775, 7.938, 21.179], [7.458, 9.079, 17.765], [9.028, 5.126, 23.17], [2.021, 0.992, 26.798], [9.021, 10.119, 25.33], [7.272, 1.274, 22.682], [2.025, 4.872, 25.331], [3.767, 5.141, 21.215], [9.018, 0.989, 26.804], [7.268, 2.694, 21.166], [5.515, 2.399, 22.97], [7.678, 1.776, 16.767], [7.319, 4.943, 15.655], [6.539, 9.157, 18.458], [1.358, 8.14, 10.35], [1.401, 6.394, 15.167], [4.142, 2.894, 15.56], [7.134, 5.73, 16.484], [1.269, 3.064, 18.48], [7.276, 5.144, 21.236], [9.117, 7.692, 14.669], [4.321, 5.368, 14.738], [1.059, 5.405, 14.666], [2.251, 10.601, 17.353], [3.137, 10.33, 13.932], [7.298, 4.038, 18.944], [9.527, 9.957, 14.976], [3.33, 2.553, 14.799], [0.274, 5.131, 21.228], [3.679, 4.897, 12.146], [0.169, 7.133, 11.974], [3.812, 6.213, 17.501], [2.147, 9.869, 18.238], [5.586, 9.26, 19.118], [2.988, 0.334, 12.868], [6.137, 4.036, 18.9], [10.978, 2.214, 18.523], [0.981, 8.102, 11.65], [7.546, 4.148, 14.835], [1.703, 7.403, 15.658], [3.038, 5.351, 17.574], [9.32, 8.823, 14.824], [2.03, 9.113, 19.108], [1.341, 8.93, 12.454], [3.374, 9.834, 14.925], [7.299, -0.106, 21.214], [7.145, 1.287, 15.862]]}, "run_times": ["melt and quench of 2 cells with the learned potential PET-MAD, 64 runs (180 atoms): 2,877 to 6,051 s each on 4 vCPUs (AMD EPYC, Intel Xeon).", "r²SCAN relaxation, 117 runs (180 atoms): 285 to 1,718 s each on 16 vCPUs (AMD EPYC, Intel Xeon).", "HSE06 single point, 3 runs (180 atoms): 545 to 676 s each on 16 vCPUs (AMD EPYC).", "r²SCAN relaxation, 4 runs (180 atoms): 902 to 1,943 s each on 16 vCPUs (AMD EPYC, Intel Xeon)."]}